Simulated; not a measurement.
{"fragment": "RuCp2", "formula": "RuC10H10", "covered_by": "CH3*, 10 in the cell, or 6.2 a nm²", "abbreviations": {"Cp": "cyclopentadienyl, C5H5"}, "face": "RuAl(100)", "about": "Part of a network of reactions for the thermal atomic layer deposition of RuAl on itself. The slab was cut from the crystal at rev-vdW-DF2's lattice (a = 2.993 Å), and is 8.8 Å thick, with its lowest 57% of atoms held and Al outermost. In rev-vdW-DF2 it had the lowest surface energy of 8 endings of 5 low-index faces that aren't polar, each in its smallest cell, at chemical potentials midway between those of the film's equilibria with its two neighbouring solids. In rev-vdW-DF2's tests of this slab with Cl, CO and an adatom, a finer k-mesh than the energies' moved an energy of adsorption by up to 0.02 eV (0.9%), a wider cell (where the site was the same) by 0.02 eV (0.9%), and more held layers by 0.02 eV (1.2%), where the percentages are of those energies' mean size.", "method": "Plane-wave PAW DFT in our DFT code. rev-vdW-DF2 made the structures and vibrations, from starts that learned potentials proposed, and r²SCAN+rVV10, optB88-vdW and RPBE are single points on those structures. optB88-vdW is close kin to rev-vdW-DF2, so their agreement shows little. RPBE has no dispersion, so it binds large fragments too weakly, to the slab and to each other. A star marks what is adsorbed. Energies are electronic, with no zero-point energy unless they say so. PET-MAD ran with D3 dispersion. The slab is Al72Ru54, with its lowest 72 atoms held, in a cell of 1.61 nm² by 30 Å, with a dipole correction. Its k-mesh is 2×2 shifted for structures and 3×3 for energies, which are extrapolated from a Gaussian smearing of 0.2 eV. Each energy had a search for lower electronic states. rev-vdW-DF2's also tested for a magnet, and the other methods have spin only where it found one. In a bond or a structure the slab's atoms are marked (s) and the layer's (l), and z is from the slab's highest atom under the layer alone. Atoms count as bonded within 1.22 times the sum of their covalent radii plus 0.1 Å, and hollows of different stacking aren't told apart. Wavenumbers are with the slab held still, so by the reduced mass the stretch of a bond to one of its atoms is too low, by up to about half where that atom is much the lighter. The layer is held still too, so the stretch of a heavy atom's bond to one of its light atoms can be several times too low. The layer's copies are spectators, and whatever the equation names is added to them. Every structure has that same count, which stay whole on the slab but are arranged anew, and its energy is taken against the layer alone, as its own search arranged it, which needn't be the lowest way. What is added can squeeze the spectators into the rest of a small cell, which can cost more than on a wide face at this coverage. Only a metal atom that is added, bare or in a complex, may bond to spectators, and not if one of its ligands is their like. Any other bond to one counts as another species, and so as another step. Whether such a layer would form, or last at a process's temperature, isn't tested here.", "the_layer_alone_in_rev-vdW-DF2": {"copies_by_their_bonds": {"C to 1 Al": 10}}, "known_errors": ["Against 9 binding energies of H, O and small molecules on Ru, Rh and Ir, derived from measurements, the mean absolute error was 0.33 eV (29% of the mean size) in rev-vdW-DF2, 0.49 (43%) in r²SCAN+rVV10, 0.33 (29%) in optB88-vdW and 0.29 (25%) in RPBE. In rev-vdW-DF2, all of them were too strong. RPBE's error is mostly that of NH₃ and two alkanes, which it binds too weakly or not at all. In rev-vdW-DF2, 7 differences between them of over 0.2 eV (0.61 on average) were 25% off, and 100% had the right sign. So rev-vdW-DF2 missed our pass mark (0.2 eV and 25%, with differences under 50% off and 85% right in sign). Trends between faces are barely tested. No measured case had a halogen, a precursor or a large ligand, or was on Mo or a compound.", "In all 26 whole reactions that were checked against tabulated enthalpies (of metal halides, carbonyls and RuO₄), all four methods put the way from the gaseous precursor to the film too far uphill, by a mean 1.6 to 1.9 eV a molecule (47% to 57% of the mean size). Their spread doesn't show this error, and how it's shared among the steps is unknown.", "That check is of clean faces. Among spectators only two values were checked, water's binding among O on Ru and CO's barrier to burning among O on Rh (with 0.44 of a layer, against the measured 0.5), and the mean absolute error was 0.18 eV (20% of the mean size) in rev-vdW-DF2, 0.33 (37%) in r²SCAN+rVV10, 0.18 (21%) in optB88-vdW and 0.27 (30%) in RPBE. These are too few for a pass.", "A lower arrangement may exist. A fragment that is no step's reactant has seldom had such a start.", "Of 161 random states and tops on covered faces, a search twice as long from another seed found one lower by over 0.1 eV for 29 (18%), by 1.12 eV at most, and only a higher one for 25. It found one for 1 of the 2 that had none.", "In 14 random cases with no spin in the narrower cells, VASP's r²SCAN+rVV10 gave the saddles' heights over their two ends within 0.008 eV of this program's on average (1.0% of their mean size), and 0.04 eV at worst."], "search": "The learned potential PET-MAD relaxed 56 starts, and then 32 changes to the lowest. The starts brought the free molecule down onto the layer or into a hole in it, or took its poses from the clean face, so a lower form may lie behind a barrier. Another learned potential relaxed the lowest again. DFT relaxed 5 of the proposed structures.", "reaction": "RuCp2(g) → RuCp2*", "its_energy_eV": {"covered": {"rev-vdW-DF2": -0.67, "r²SCAN+rVV10": -0.83, "optB88-vdW": -0.82, "RPBE": 1.02, "range": "1.85 eV, 222% of their mean size (0.16 eV without RPBE)", "signs": "differ, but only by RPBE's"}, "clean": {"rev-vdW-DF2": -0.54, "r²SCAN+rVV10": -0.59, "optB88-vdW": -0.62, "RPBE": 0.17}}, "rise_from_the_clean_face_eV": {"rev-vdW-DF2": -0.13, "r²SCAN+rVV10": -0.24, "optB88-vdW": -0.19, "RPBE": 0.86, "range": "1.10 eV, 310% of their mean size (0.11 eV without RPBE)", "signs": "differ, but only by RPBE's"}, "in_rev-vdW-DF2": {"bonded": "no bond to the slab", "bonded_on_the_clean_face": "no bond to the slab", "bonds_to_the_slab_Å": "none, and the nearest contact is 2.55 Å", "own_bonds_Å": {"Ru1–C2": 2.17, "Ru1–C4": 2.19, "C2–C4": 1.44, "Ru1–C6": 2.19, "C4–C6": 1.44, "Ru1–C8": 2.18, "C6–C8": 1.44, "Ru1–C10": 2.18, "C2–C10": 1.45, "C8–C10": 1.44, "Ru1–C12": 2.18, "Ru1–C14": 2.19, "C12–C14": 1.43, "Ru1–C16": 2.19, "C14–C16": 1.43, "Ru1–C18": 2.19, "C16–C18": 1.43, "Ru1–C20": 2.18, "C12–C20": 1.43, "C18–C20": 1.43}, "bader_charge_e": -0.01, "bader_charges_e": {"Ru1": 0.64, "C2": -0.2, "C4": -0.14, "C6": -0.13, "C8": -0.15, "C10": -0.27, "C12": -0.1, "C14": -0.1, "C16": -0.1, "C18": -0.1, "C20": -0.1}, "work_function_eV": {"the_layer_alone": 5.01, "with_it": 4.26}, "wavenumbers_cm-1": "23 25 41 49 72 89 109 159 166 332 380 390 396 451 455 562 564 582 584 786 795 799 803 809 815 822 823 831 836 853 869 884 887 974 977 992 993 1031 1036 1044 1045 1076 1100 1227 1241 1312 1319 1347 1348 1376 1377 1399 1399 3091 3125 3132 3135 3138 3145 3147 3148 3156 3163", "to_the_nearest_spectators_Å": ["H9–H(l) 1.97", "H5–H(l) 2.03", "H11–H(l) 2.10"], "structure_Å": "Ru1 0.00 0.00 4.23; C2 0.94 -0.10 2.28; H3 1.99 0.17 2.17; C4 0.42 -1.40 2.61; H5 1.00 -2.31 2.72; C6 -1.01 -1.28 2.76; H7 -1.69 -2.09 3.02; C8 -1.37 0.09 2.54; H9 -2.37 0.51 2.60; C10 -0.17 0.83 2.23; H11 -0.09 1.91 2.14; C12 0.90 -0.64 6.11; H13 1.49 -1.55 6.22; C14 1.41 0.65 5.77; H15 2.45 0.90 5.56; C16 0.31 1.57 5.73; H17 0.37 2.62 5.48; C18 -0.88 0.84 6.05; H19 -1.89 1.25 6.10; C20 -0.52 -0.53 6.29; H21 -1.20 -1.33 6.55; H(l) -4.25 0.09 2.21; H(l) 1.41 -4.28 2.45; H(l) 1.73 2.88 2.53"}, "run_times": ["a search for a fragment's layers with the learned potential PET-MAD (214 atoms): 13,337 s on 16 vCPUs (Intel Xeon).", "anneals by molecular dynamics, and relaxations with a learned potential, and not DFT (166 atoms): 128 s on one shared H100.", "relaxations with a learned potential, and not DFT, 2 runs (166 to 187 atoms): 1 to 2 s each on one shared H100.", "rev-vdW-DF2 relaxation of a slab in our DFT code, 9 runs (166 to 187 atoms): 156 to 2,279 s each on 16 vCPUs (AMD EPYC, Intel Xeon).", "rev-vdW-DF2 single point on a slab in our DFT code, with a search for lower electronic states, 4 runs (166 to 187 atoms): 47 to 660 s each on 16 vCPUs (AMD EPYC, Intel Xeon).", "a search for a fragment's poses with the learned potential PET-MAD (147 atoms): 1,067 s on 16 vCPUs (AMD EPYC).", "a search for a fragment's poses among spectators with the learned potential PET-MAD (187 atoms): 878 s on 16 vCPUs (Intel Xeon).", "r²SCAN+rVV10 single point on a slab in our DFT code, with a search for lower electronic states, 2 runs (166 to 187 atoms): 341 to 374 s each on 16 vCPUs (AMD EPYC, Intel Xeon).", "optB88-vdW single point on a slab in our DFT code, with a search for lower electronic states, 2 runs (166 to 187 atoms): 135 to 280 s each on 16 vCPUs (Intel Xeon).", "RPBE single point on a slab in our DFT code, with a search for lower electronic states, 2 runs (166 to 187 atoms): 107 to 164 s each on 16 vCPUs (AMD EPYC, Intel Xeon).", "rev-vdW-DF2 force constants of an adsorbate by finite differences in our DFT code, 4 runs (187 atoms): 1,082 to 2,804 s each on 16 vCPUs (AMD EPYC, Intel Xeon)."]}